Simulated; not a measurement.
{"formula": "B2O3", "space_group": "Cmc2_1", "property": "large polarons", "method": {"name": "r²SCAN, by Fröhlich's model and Feynman's solution of it, from the band masses, the Born charges and the vibrations at Γ", "program": "dft", "known_error": "In our tests on six simple semiconductors and halides, the electrons' coupling lay within 20% of the value that follows from measurements in five (listed by Devreese, arXiv:cond-mat/0004497) and was half of it in CuCl (whose measured phonon we took from memory), and holes, edges of d or f bands and compounds of Pb, Bi or Po weren't tested."}, "notes": ["Masses are in electron masses, at the polar phonons' energy from each band edge, and α is the Fröhlich coupling. The model leaves out short-range forces, which can trap a carrier whatever its α.", "Here k is in the reciprocal vectors of the cell that is given.", "The remaining notes are on the crystal's structure and ground state.", "The measured crystal that matches it was made under high pressure, and may be only metastable at normal pressure.", "A real form can lie above another if it is made at high pressure or temperature. DFT can also misrank two forms, as r²SCAN puts rutile above anatase, and hcp Co above bcc.", "The gap in r²SCAN is typically 20 to 30% too narrow, by our tests."], "caution": "The crystal's structure or ground state is in some doubt; see the notes after the results.", "values": {"electron_frohlich_coupling": 1.39, "electron_polaron_binding_meV": 220, "electron_polaron_mass_m_e": 0.82, "hole_frohlich_coupling": 3.64, "hole_polaron_binding_meV": null, "hole_polaron_mass_m_e": null, "mean_longitudinal_polar_phonon_meV": 154}, "structure": {"cell": {"a": 7.809, "b": 4.617, "c": 4.132}, "sites": [["B", "8b", 0.1651, 0.1591, 0], ["O", "4a", 0, 0.2453, 0.9325], ["O", "8b", 0.2091, 0.1304, 0.3505]], "relaxed_in": "r²SCAN", "starting_structure": "a measured one from the Crystallography Open Database"}, "ground_state": {"method": "r²SCAN", "program": "dft", "energy_above_hull_meV_per_atom": 11, "magnetic_order": "none"}, "notes_on_the_results": {"notes": ["ε∞ is 2.89 and ε₀ is 6.20, and 1/ε∞ − 1/ε₀, as a mean over directions, is 0.185. The longitudinal polar modes that screen most lie between 134 and 185 meV.", "Electrons, at Γ: the conductivity mass is 0.63, and α uses ⟨√m⟩² = 0.64. Summed over the polar modes, α is 1.39, and with a mean phonon of 155 meV the length √(ħ/2mω) is 6.2 Å. The polaron is bound by 220 meV, and its mass is 0.82.", "Holes, at a point near k = (0, 0.2, 0.39): the conductivity mass is 3.7, and α uses ⟨√m⟩² = 4.3. Summed over the polar modes, α is 3.64, and with a mean phonon of 153 meV the length √(ħ/2mω) is 2.4 Å. The polaron is bound by 587 meV, and its mass is 10. With the band's anisotropy, the coupling is taken to add to the polaron's mass as α = 4.20 would in a round band. By direction and band, the masses run from about 2.2 to 10 or more, so one mass stands for them only roughly. The polaron's binding and mass count as no value, and α is rough, since the length is too short for a model that treats the crystal as a continuum.", "The remaining notes are on the crystal's structure and ground state.", "The crystal lies 11 meV per atom above another structure of this formula, a measured one (COD 1510796) in space group P3_121."]}, "run_times": {"this_property": ["r²SCAN DFPT Γ-point phonons, permittivity and Born charges with their ground state (10 atoms, 120 k-points, further k-points of its own for the field's response): 11 s on 16 vCPUs (AMD EPYC).", "r²SCAN single point with band energies, 3 runs (10 atoms, 120 k-points): from 5 s (bands at 1 k-point) to 14 s (bands at 204 k-points) on 4 vCPUs (AMD EPYC), summing to 27 s.", "Together these used 4.7 vCPU-minutes."]}}